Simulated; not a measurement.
{"formula": "AgAuAl2Te4", "space_group": "I-4", "property": "band gap under pressure", "method": {"name": "r²SCAN+rVV10, from cells of slightly less and more volume with the shape and atoms relaxed, at 0 K", "program": "dft", "known_error": "In our tests of r²SCAN on nine mostly stiff crystals without moments, the gap's dE/d ln V was on average 1.0 eV from the measured one and its dE/dP 7 meV per GPa, though a soft crystal's error per GPa can be many times that."}, "notes": ["The slopes leave out spin–orbit coupling, which can change them.", "The remaining notes are on the crystal's structure and ground state.", "r²SCAN+rVV10 puts Cu's and Ag's filled d levels too high, so such a compound's gap is typically 0.6 to 1.1 eV too narrow, and can close.", "With spin–orbit coupling a gap in r²SCAN+rVV10 is usually too narrow, so it needn't be nearer the real one than the gap without."], "structure": {"cell": {"a": 6.285, "c": 12.105}, "sites": [["Ag", "2a", 0, 0, 0], ["Au", "2c", 0, 0.5, 0.25], ["Al", "2b", 0, 0, 0.5], ["Al", "2d", 0, 0.5, 0.75], ["Te", "8g", 0.2333, 0.2481, 0.6259]], "relaxed_in": "r²SCAN+rVV10", "starting_structure": "a calculated one from the Open Quantum Materials Database"}, "values": {"gap_slope_with_pressure_meV_per_GPa": 81.3, "gap_slope_with_log_volume_eV": -4.42, "least_direct_gap_slope_with_log_volume_eV": -4.42, "hydrostatic_bulk_modulus_GPa": 54.4}, "ground_state": {"method": "r²SCAN+rVV10", "program": "dft", "energy_above_hull_meV_per_atom": 26, "band_gap_eV": 1.18, "band_gap_with_spin_orbit_eV": 1.04, "magnetic_order": "none"}, "notes_on_the_results": {"notes": ["With 2% less and more volume (steps of 0.02 in ln V), and the shape and atoms relaxed, the pressure changes by +1.14 and −1.03 GPa, which is a bulk modulus of 54.4 GPa. Each 1% of volume changes a by 0.33% and c by 0.35%.", "The r²SCAN+rVV10 gap changes by +89 meV when squeezed and by −88 meV when stretched, so dE/d ln V is −4.42 eV and dE/dP is 81.3 meV per GPa.", "The gap stays direct, so the least direct gap has nearly the same slope."]}, "run_times": {"this_property": ["r²SCAN+rVV10 relaxation in a fixed cell, 5 runs (8 atoms, 144 k-points): from 9 s (1 step) to 13 s (3 steps) on 16 vCPUs (AMD EPYC), summing to 51 s.", "r²SCAN+rVV10 single point with band energies, 3 runs (8 atoms, 36 k-points, bands at 37 k-points): 14 to 17 s each on 4 vCPUs (AMD EPYC), summing to 47 s.", "Together these used 17 vCPU-minutes."]}}